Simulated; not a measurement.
{"formula": "Fe2Ni3Pt2", "space_group": "C2/m", "property": "relaxed structure and formation energy", "method": {"name": "r²SCAN", "program": "dft", "known_error": "On magnetic metals in our tests, it missed measured formation enthalpies by 0.08 eV per atom and volumes by 2% on average. Its competing phases and elements may have used any of our builds. Put on one zero, their energies agreed within 0.13 meV per atom in nine of ten, but about one magnetic run in fifty ended in another state."}, "notes": ["A learned potential took the relaxation's first steps, and DFT finished it. No distortion of lower symmetry was looked for, except any that an order of spins or orbitals brings, so the crystal may be unstable against one.", "The values with spin–orbit coupling rest on a further run, with no atom moved and the spins started along c. All the others leave it out.", "The hull is built from a list of measured and predicted phases of these elements, in the same method. Most of those were relaxed by a learned potential and then loosely by DFT, which in a few left the potential's cell as it was.", "In our tests the cohesive energies of 22 transition metals missed by 0.4 eV per atom on average, and a compound carries its elements' errors in proportion.", "The states at the Fermi level are averaged over about 0.1 eV.", "A label such as Ni1 counts that element's sites, in the structure's order.", "The formation energy is relative to ferromagnetic bcc Fe, ferromagnetic fcc Ni and fcc Pt.", "Our list of phases has no other structure of this formula, so none was compared.", "r²SCAN puts the magnetic metals Cr, Fe and Co too low in energy beside many of their compounds, so one that has been made can seem unstable, most of all where that element is among its competing phases. In our tests, the formation energies of CoSb, Co₂P, Zr₂Co, HfCo₂, FeGe, FeSi and Cr₃Si lay about 0.1 to 0.2 eV per atom above measured ones, but those of Pt's alloys with Cr or Fe (CrPt₃, FePt, FePt₃ and Fe₃Pt) lay about as far below.", "r²SCAN can give a metal moments that are too large, or that the real one lacks, and can choose the wrong order."], "values": {"formation_energy_eV_per_atom": -0.181, "energy_above_hull_meV_per_atom": 76, "cohesive_energy_eV_per_atom": 5.13, "band_gap_eV": 0.0, "states_at_fermi_level_per_eV_per_atom": 0.89, "unenhanced_sommerfeld_coefficient_mJ_per_K2_per_mol_of_atoms": 2.09, "density_g_per_cm3": 12.87, "volume_Å3_per_atom": 12.49, "magnetic_order": "ferromagnetic", "kind_of_order_is_decided_in_this_method": true, "net_moment_μB_per_formula_unit": 9.16, "formation_energy_with_spin_orbit_eV_per_atom": -0.176, "band_gap_with_spin_orbit_eV": 0.0, "states_at_fermi_level_with_spin_orbit_per_eV_per_atom": 0.9, "dimensions_of_bonding": 3, "is_polar": false, "nearest_neighbours_Å": {"Fe–Ni": 2.53, "Ni–Pt": 2.56}, "neighbours": {"Fe": "4 Ni (2 at 2.53, 1 at 2.55 and 1 at 2.71 Å), 5 Pt (1 at 2.57, 2 at 2.62 and 2 at 2.66 Å) and 3 Fe (2 at 2.66 and 1 at 2.67 Å) [cuboctahedron]", "Ni1": "2 Fe at 2.55 Å, 4 Pt at 2.57 Å and 6 Ni (4 at 2.59 and 2 at 2.64 Å) [cuboctahedron]", "Ni2": "3 Fe (2 at 2.53 and 1 at 2.71 Å), 4 Pt (1 at 2.56, 2 at 2.59 and 1 at 2.60 Å) and 5 Ni (2 at 2.59, 2 at 2.60 and 1 at 2.64 Å) [cuboctahedron]", "Pt": "6 Ni at 2.56 to 2.60 Å, 5 Fe (1 at 2.57, 2 at 2.62 and 2 at 2.66 Å) and 1 Pt at 2.72 Å [cuboctahedron]"}, "lowest_mixture_of_other_formulas": [{"formula": "FeNi2Pt", "space_group": "P4/mmm", "share_of_atoms": 0.857, "formation_energy_eV_per_atom": -0.242, "structure_is_from": "Alexandria"}, {"formula": "FePt", "space_group": "P4/mmm", "share_of_atoms": 0.143, "formation_energy_eV_per_atom": -0.341, "structure_is_from": "the Materials Project"}], "energy_above_that_mixture_meV_per_atom": 76}, "structure": {"cell": {"a": 8.304, "b": 3.643, "c": 5.831, "beta": 97.46}, "sites": [["Fe", "4i", 0.1418, 0, 0.4157], ["Ni", "2a", 0, 0, 0], ["Ni", "4i", 0.2894, 0, 0.8578], ["Pt", "4i", 0.4241, 0, 0.2785]], "relaxed_in": "r²SCAN", "before_relaxation": {"source": "a calculated one from the Alexandria database", "space_group": "C2/m", "cell": {"a": 8.32, "b": 3.679, "c": 5.875, "beta": 97.7}, "sites": [["Fe", "4i", 0.1425, 0, 0.4179], ["Ni", "2a", 0, 0, 0], ["Ni", "4i", 0.2886, 0, 0.8568], ["Pt", "4i", 0.4245, 0, 0.2791]]}}, "run_times": {"relaxation_and_ground_state": ["The learned potential PET-OMat, first guess at the structure, which DFT may not use (7 atoms): 11 s on 4 vCPUs (AMD EPYC).", "r²SCAN single point, 2 runs (7 atoms): 12 s (108 k-points, spin-polarised) and 16 s (576 k-points, light settings) on 4 vCPUs (AMD EPYC).", "r²SCAN single point, 17 runs (spin-polarised): from 10 s (7 atoms, 576 k-points, light settings) to 43 s (14 atoms, 288 k-points, light settings) on 16 vCPUs (AMD EPYC), summing to 5.5 min.", "r²SCAN relaxation, 4 runs (spin-polarised): from 20 s (7 atoms, 480 k-points, 6 steps) to 56 s (14 atoms, 240 k-points, 9 steps) on 16 vCPUs (AMD EPYC), summing to 2.4 min.", "r²SCAN single point with band energies, 2 runs (7 atoms, 980 k-points, bands at 355 k-points, spin-polarised): 19 to 27 s each on 16 vCPUs (AMD EPYC).", "r²SCAN single point with density of states (7 atoms, 225 k-points, 1,800-point k-mesh for the density of states, spin-polarised): 20 s on 16 vCPUs (AMD EPYC).", "r²SCAN+SOC single point with density of states (7 atoms, 225 k-points, 1,800-point k-mesh for the density of states): 48 s on 16 vCPUs (AMD EPYC).", "Together these used 2.7 vCPU-hours."]}}